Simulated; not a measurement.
{"formula": "LaRh2Cu4", "space_group": "I4/mmm", "property": "orbital make-up of the electronic states", "method": {"name": "r²SCAN, with Löwdin's projections of the states", "program": "our DFT code", "known_error": "In our tests on 61 crystals, our DFT code and VASP agreed within 0.05 eV on a centre and 1 point on a share nine times in ten, but another choice of orbitals often changes a share by 10 to 60% of itself, and typically moves a centre by 0.1 eV, or by 0.3 for an early metal's d and 0.7 for a metal's p."}, "notes": ["Our DFT code projects the states on free atoms' orbitals, made orthogonal by Löwdin's method, and our own script averages over energy, so counts and shares are approximate.", "A shell's centre is the mean energy of the middle 80% of its filled states, over all its element's atoms, and its marks are the means around their 10% and 90% points. Its count includes its share of the bonds, so a formally empty shell has one too.", "Energies are from the Fermi level, and states are counted down to −12 eV, or −17 for La 5d. A shell may have gaps between its marks, so its centre is a mean and needn't be a level. Weight in a distant band can pull a mark far out, and the centre too.", "Densities of states are of both spins, and are converged to about 5%, except beside narrow peaks and in dips. Those at the Fermi level are averaged over about 0.1 eV, so beside a steep edge they take in its tail.", "The rest of the states lies in shells that aren't named, such as most elements' outer s, or in no orbital, as between the atoms. Most metals' empty p shells aren't projected on, so their neighbours' counts and shares take in part of that weight.", "The d shell of La is wide enough to take in part of the neighbours' states, so its weight in the filled states and at the Fermi level can be too high.", "The f shell of La is empty in the free atom, so its count is mixed in from other states, and its weight in the filled states and at the Fermi level depends much on the projection.", "The remaining notes are on the crystal's structure and ground state.", "r²SCAN can give a metal moments that are too large, or that the real one lacks, and can choose the wrong order."], "caution": "The crystal's structure or ground state is in some doubt; see the notes after the results.", "values": {"filled_shells": {"La 5d": {"electrons_per_atom": 2.6, "centre_eV": -2.95, "lower_mark_eV": -5.2, "upper_mark_eV": -0.4}, "La 4f": {"electrons_per_atom": 0.2, "centre_eV": -2.47, "lower_mark_eV": -4.2, "upper_mark_eV": -0.5}, "Rh 4d": {"electrons_per_atom": 8.4, "centre_eV": -2.51, "lower_mark_eV": -4.7, "upper_mark_eV": -0.7}, "Cu 3d": {"electrons_per_atom": 9.7, "centre_eV": -2.99, "lower_mark_eV": -4.1, "upper_mark_eV": -1.7}}, "states_at_the_fermi_level_per_eV_per_atom": 0.4, "mean_states_per_eV_per_atom_in_ranges_from_the_fermi_level": {"−1.5 to 0 eV": 0.89, "−0.3 to 0 eV": 0.47, "0 to 0.3 eV": 0.5, "0 to 1.5 eV": 0.5}, "shares_at_the_fermi_level_percent": {"Rh 4d": 45, "La 5d": 17, "Cu 3d": 15, "La 4f": 1, "the rest": 21}, "states_at_the_fermi_level_per_eV_per_atom_of_its_element": {"La 5d": 0.49, "La 4f": 0.038, "Rh 4d": 0.64, "Cu 3d": 0.1}}, "structure": {"cell": {"a": 6.436, "c": 5.138}, "sites": [["La", "2a", 0, 0, 0], ["Rh", "4d", 0, 0.5, 0.25], ["Cu", "8h", 0.3087, 0.3087, 0]], "relaxed_in": "r²SCAN", "starting_structure": "a calculated one from the Alexandria database"}, "ground_state": {"method": "r²SCAN", "program": "our DFT code", "energy_above_hull_meV_per_atom": 111, "magnetic_order": "ferromagnetic"}, "notes_on_the_results": {"notes": ["Within 1.5 eV of the Fermi level the density of states, per eV and atom and averaged over about 0.1 eV, is highest (1.23) at −1.40 eV. Within 1.5 eV of the Fermi level it is lowest (0.39) at +0.05 eV.", "The remaining notes are on the crystal's structure and ground state.", "The ground state leaves out spin–orbit coupling, which is strong on Rh, and can change or remove the moments, and with them the order and any gap."]}, "run_times": {"this_property": ["Our DFT code, r²SCAN single point with density of states (7 atoms, 9×9×9 k-mesh, 16×16×16 k-mesh for the density of states, spin-polarised): 53 s on 16 vCPUs (Intel Xeon)."]}}